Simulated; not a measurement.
{"formula": "LiTlHPO3", "space_group": "C2", "property": "dielectric response", "method": {"name": "r²SCAN perturbation theory for the field, and r²SCAN+rVV10 finite displacements for the vibrations, at 0 K", "program": "dft"}, "notes": ["Any group that turns in the real crystal, and would add to the static permittivity, is held here in one orientation.", "The indices and the reflectance, at normal incidence, hold well below the gap and above the vibrations, and the polarisability is by Clausius and Mossotti's relation. A single permittivity is a mean over directions, and the single index and the reflectance follow from the mean electronic permittivity. The principal indices are listed lowest first, and the birefringence is their spread.", "Tensors have x along a and y in the plane of a and b, and a Born tensor is that of the atom at its site's listed position, with a row for each direction of the field. An element's sites are numbered in the structure's order.", "The listed frequencies are harmonic, at Γ and transverse, with each degenerate set given once. Stability away from Γ wasn't calculated.", "The static permittivity is for a cell that keeps its shape, so it leaves out any part from a piezoelectric strain.", "The values leave out spin–orbit coupling.", "The remaining notes are on the crystal's structure and ground state.", "The gap in r²SCAN+rVV10 is typically 20 to 30% too narrow, by our tests.", "With spin–orbit coupling a gap in r²SCAN+rVV10 is usually too narrow, so it needn't be nearer the real one than the gap without."], "structure": {"cell": {"a": 14.194, "b": 5.006, "c": 5.317, "beta": 90.73}, "sites": [["Li", "4c", 0.2483, 0, 0.1843], ["Tl", "4c", 0.0891, 0.0319, 0.7497], ["H", "4c", 0.0568, 0.6013, 0.2177], ["P", "4c", 0.1429, 0.4919, 0.3083], ["O", "4c", 0.1362, 0.1904, 0.268], ["O", "4c", 0.1494, 0.5633, 0.5871], ["O", "4c", 0.2202, 0.6218, 0.1512]], "relaxed_in": "r²SCAN+rVV10", "starting_structure": "a measured one from the Crystallography Open Database"}, "values": {"static_permittivity": 11.4, "electronic_permittivity": 3.36, "ionic_permittivity": 8.05, "refractive_index": 1.83, "principal_refractive_indices": [1.809, 1.829, 1.86], "birefringence": 0.05, "reflectance_below_the_gap": 0.086, "electronic_polarisability_Å3_per_formula_unit": 9.93, "static_permittivity_tensor": [[9.83, 0, 0.7], [0, 10.6, 0], [0.7, 0, 13.8]], "electronic_permittivity_tensor": [[3.37, 0, -0.04], [0, 3.27, 0], [-0.04, 0, 3.44]], "born_charges_e": [{"site": "Li", "mean": 1.1, "tensor": [[1.12, -0.01, 0.02], [-0.11, 1.06, 0.05], [0.07, -0.03, 1.11]]}, {"site": "Tl", "mean": 1.83, "tensor": [[1.76, -0.02, -0.07], [-0.07, 1.83, 0.04], [-0.12, 0.11, 1.89]]}, {"site": "H", "mean": -0.37, "tensor": [[-0.53, 0.07, -0.05], [0.16, -0.31, 0.05], [-0.12, 0.06, -0.26]]}, {"site": "P", "mean": 2.93, "tensor": [[2.6, 0.86, -0.71], [0.24, 3.18, 0.26], [-0.26, 0.08, 3.0]]}, {"site": "O1", "mean": -1.88, "tensor": [[-1.32, -0.35, 0.12], [-0.12, -2.35, -0.25], [0.05, -0.09, -1.99]]}, {"site": "O2", "mean": -1.79, "tensor": [[-1.15, 0.02, 0.14], [0.07, -2.0, -0.36], [-0.02, -0.48, -2.22]]}, {"site": "O3", "mean": -1.81, "tensor": [[-2.49, -0.45, 0.55], [-0.27, -1.42, 0.24], [0.4, 0.31, -1.54]]}], "infrared_active_frequencies_cm-1": [43, 51, 55, 75, 89, 90, 103, 105, 138, 140, 150, 152, 203, 225, 264, 402, 405, 420, 453, 483, 485, 496, 503, 518, 519, 559, 574, 975, 979, 1015, 1015, 1018, 1019, 1071, 1073, 1077, 1087, 2342, 2349], "permittivity_that_each_adds": [0.1, 0.03, 0.02, 2.4, 1.81, 1.49, 0.25, 0.25, 0.2, 0.17, 0.0, 0.04, 0.13, 0.01, 0.0, 0.16, 0.18, 0.0, 0.0, 0.05, 0.03, 0.0, 0.13, 0.04, 0.04, 0.16, 0.03, 0.03, 0.0, 0.01, 0.01, 0.01, 0.0, 0.11, 0.08, 0.0, 0.08, 0.01, 0.0], "other_optical_frequencies_cm-1": [], "highest_polar_longitudinal_frequency_cm-1": 2353}, "ground_state": {"method": "r²SCAN+rVV10", "program": "dft", "energy_above_hull_meV_per_atom": 1, "magnetic_order": "none"}, "notes_on_the_results": {"notes": ["Light that passes straight through the layers has indices of 1.809 and 1.854, which differ by 0.045.", "For a field straight across the layers the static permittivity is 9.85. Of the 8.05 that the ions add to the mean permittivity, 2.40 comes from the vibration at 75 cm⁻¹ (kinetic energy 43% O, 30% Tl and 24% P), 1.81 from that at 89 cm⁻¹ (42% O, 29% Tl and 24% P) and 1.49 from that at 90 cm⁻¹ (43% O, 30% Tl and 22% P). The polar vibrations' mean frequency, weighted by what each adds and taken over inverse squares, is 93 cm⁻¹. That leaves out those under 51 cm⁻¹, which together add only 0.10.", "The lowest optical vibration's kinetic energy is 98% Tl, and the highest one's 97% H."], "on_the_method": {"known_error": "In our tests against measurements, in r²SCAN, electronic permittivities of main-group and closed-shell compounds were typically 4% too high (65 crystals), and static ones under 20 were 4% off (85, mostly measured at room temperature), but no tested crystal was molecular or hydrogen-bonded."}}, "run_times": {"this_property": ["r²SCAN+rVV10 finite-difference Γ-point phonons with their ground state (14 atoms, 60 k-points): 93 s on 16 vCPUs (AMD EPYC).", "r²SCAN DFPT permittivity and Born charges with their ground state (14 atoms, 60 k-points, further k-points of its own for the field's response): 12 s on 16 vCPUs (AMD EPYC).", "Together these used 28 vCPU-minutes."]}}